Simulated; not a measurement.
{"formula": "La4Ni2Pd5", "space_group": "P2/m", "property": "relaxed structure and formation energy", "method": {"name": "r²SCAN", "program": "dft", "known_error": "On alloys and other crystals with few anions or none in our tests, it missed measured formation enthalpies by 0.05 eV per atom and volumes by 1.5% on average. Its competing phases and elements may have used any of our builds. Put on one zero, their energies agreed within 0.13 meV per atom in nine of ten, but about one magnetic run in fifty ended in another state."}, "notes": ["A learned potential took the relaxation's first steps, and DFT finished it. No distortion of lower symmetry was looked for, except any that an order of spins or orbitals brings, so the crystal may be unstable against one.", "The hull is built from a list of measured and predicted phases of these elements, in the same method. Most of those were relaxed by a learned potential and then loosely by DFT, which in a few left the potential's cell as it was.", "In our tests the cohesive energies of 22 transition metals missed by 0.4 eV per atom on average, and a compound carries its elements' errors in proportion.", "The states at the Fermi level are averaged over about 0.1 eV.", "A label such as La1 counts that element's sites, in the structure's order.", "The formation energy is relative to double hcp La, ferromagnetic fcc Ni and fcc Pd (ferromagnetic in r²SCAN, unlike the real metal; the moments lower that metal by about 10 meV per Pd atom).", "Our list of phases has no other structure of this formula, so none was compared."], "values": {"formation_energy_eV_per_atom": -0.683, "energy_above_hull_meV_per_atom": 46, "cohesive_energy_eV_per_atom": 4.82, "band_gap_eV": 0.0, "states_at_fermi_level_per_eV_per_atom": 0.54, "unenhanced_sommerfeld_coefficient_mJ_per_K2_per_mol_of_atoms": 1.26, "density_g_per_cm3": 8.46, "volume_Å3_per_atom": 21.51, "magnetic_order": "none", "dimensions_of_bonding": 3, "is_polar": false, "nearest_neighbours_Å": {"Ni–Ni": 2.32, "Ni–Pd": 2.61, "Pd–Pd": 2.79, "La–Pd": 2.93}, "neighbours": {"La1": "6 Pd (2 at 2.99, 2 at 3.00 and 2 at 3.30 Å), 4 Ni (2 at 3.06 and 2 at 3.08 Å) and 6 La at 3.88 to 4.04 Å", "La2": "8 Pd at 2.93 to 3.32 Å, 2 Ni at 3.03 Å and 5 La (1 at 3.94 and 4 at 4.01 Å)", "Ni": "1 Ni at 2.32 Å, 2 Pd at 2.61 and 2.62 Å and 6 La (2 at 3.03, 2 at 3.06 and 2 at 3.08 Å)", "Pd1": "4 Pd (2 at 2.79 and 2 at 2.81 Å) and 4 La at 2.93 Å", "Pd2": "1 Ni at 2.62 Å, 3 Pd (1 at 2.79, 1 at 2.91 and 1 at 3.23 Å) and 6 La (2 at 2.99, 2 at 3.10 and 2 at 3.30 Å)", "Pd3": "1 Ni at 2.61 Å, 3 Pd (1 at 2.81, 1 at 2.97 and 1 at 3.23 Å) and 6 La (2 at 3.00, 2 at 3.07 and 2 at 3.32 Å)"}, "lowest_mixture_of_other_formulas": [{"formula": "La3Pd5", "space_group": "Fdd2", "share_of_atoms": 0.509, "formation_energy_eV_per_atom": -0.879, "structure_is_by_analogy": true}, {"formula": "LaPd", "space_group": "Cmcm", "share_of_atoms": 0.273, "formation_energy_eV_per_atom": -0.844, "structure_is_from": "the Materials Project"}, {"formula": "LaNi5", "space_group": "P6/mmm", "share_of_atoms": 0.218, "formation_energy_eV_per_atom": -0.235, "structure_is_from": "the Materials Project"}], "energy_above_that_mixture_meV_per_atom": 46}, "structure": {"cell": {"a": 7.06, "b": 4.012, "c": 8.364, "beta": 93.09}, "sites": [["La", "2m", 0.2508, 0, 0.6075], ["La", "2m", 0.2689, 0, 0.1287], ["Ni", "2n", 0.4211, 0.5, 0.3747], ["Pd", "1b", 0, 0.5, 0], ["Pd", "2n", 0.0509, 0.5, 0.3336], ["Pd", "2n", 0.3554, 0.5, 0.8645]], "relaxed_in": "r²SCAN", "before_relaxation": {"source": "a calculated one from the Alexandria database", "space_group": "P2/m", "cell": {"a": 7.108, "b": 4.017, "c": 8.451, "beta": 93.38}, "sites": [["La", "2m", 0.2512, 0, 0.6051], ["La", "2m", 0.2703, 0, 0.1285], ["Ni", "2n", 0.4204, 0.5, 0.3732], ["Pd", "1b", 0, 0.5, 0], ["Pd", "2n", 0.0489, 0.5, 0.3334], ["Pd", "2n", 0.3551, 0.5, 0.8644]]}}, "notes_on_the_results": {"notes": ["The relaxed crystal is itself among the listed phases, one from Alexandria.", "No lower state came from starting with parallel or opposed spins."]}, "run_times": {"relaxation_and_ground_state": ["The learned potential PET-OMat, first guess at the structure, which DFT may not use (11 atoms): 12 s on 4 vCPUs (AMD EPYC).", "r²SCAN single point, 5 runs (11 atoms): from 19 s (140 k-points, light settings) to 26 s (168 k-points, light settings) on 4 vCPUs (AMD EPYC), summing to 1.9 min.", "r²SCAN single point, 9 runs: from 8 s (11 atoms, 140 k-points, spin-polarised, light settings) to 49 s (22 atoms, 75 k-points, spin-polarised, light settings) on 16 vCPUs, summing to 3.3 min.", "r²SCAN relaxation, 2 runs (11 atoms): 19 s (168 k-points, 5 steps) and 21 s (360 k-points, 4 steps) on 16 vCPUs (AMD EPYC).", "r²SCAN single point with band energies (11 atoms, 192 k-points, bands at 276 k-points): 22 s on 16 vCPUs (AMD EPYC).", "Together these used 78 vCPU-minutes."]}}